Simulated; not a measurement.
{"formula": "Pd3Pt3Al2", "space_group": "Pmmm", "property": "electric field gradients and quadrupole couplings", "method": {"name": "r²SCAN", "program": "our DFT code", "known_error": "These runs use's own PAW data, which differ from the ground state's."}, "notes": ["The gradients are for atoms at rest. Vzz is the tensor's principal value of largest size. A coupling is the size of eQVzz/h, for the isotope's tabulated quadrupole moment Q (Stone, IAEA, INDC(NDS)-0833, 2021). A site's number counts its element's sites in the structure's order.", "Spin–orbit coupling is left out, which can move the gradients at and beside Pt. In our tests it moved some heavy elements' by next to nothing, and Bi's in Bi₂Se₃ by over half."], "caution": "Some of these results are doubtful; see the notes after them.", "structure": {"cell": {"a": 3.884, "b": 3.91, "c": 7.692}, "sites": [["Pd", "1a", 0, 0, 0], ["Pd", "2s", 0.5, 0, 0.249], ["Pt", "1c", 0, 0, 0.5], ["Pt", "1f", 0.5, 0.5, 0], ["Pt", "1h", 0.5, 0.5, 0.5], ["Al", "2r", 0, 0.5, 0.2508]], "relaxed_in": "r²SCAN", "starting_structure": "a calculated one from the Alexandria database"}, "values": {"sites": {"Pd1": {"Vzz_1e21_V_per_m2": -4.75, "asymmetry": 0.11, "isotope": "105Pd", "quadrupole_coupling_size_MHz": 75.9, "highest_NQR_line_MHz": 22.7}, "Pd2": {"Vzz_1e21_V_per_m2": -4.18, "asymmetry": 0.19, "isotope": "105Pd", "quadrupole_coupling_size_MHz": 66.7, "highest_NQR_line_MHz": 19.9}, "Pt1": {"Vzz_1e21_V_per_m2": -11.4, "asymmetry": 0.05, "Vzz_axis": "along a"}, "Pt2": {"Vzz_1e21_V_per_m2": -11.1, "asymmetry": 0.15, "Vzz_axis": "along b"}, "Pt3": {"Vzz_1e21_V_per_m2": -12.6, "asymmetry": 0.27, "Vzz_axis": "along b"}, "Al": {"Vzz_1e21_V_per_m2": 0.17, "asymmetry": 0.85, "isotope": "27Al", "quadrupole_coupling_size_MHz": 0.586, "highest_NQR_line_MHz": 0.159}}}, "ground_state": {"method": "r²SCAN", "program": "our DFT code", "energy_above_hull_meV_per_atom": 38, "magnetic_order": "none"}, "notes_on_the_results": {"notes": ["By Löwdin's projections in our DFT code, Pt1's d orbitals hold 9.00 electrons, and dxy + dx²−y² − (dxz + dyz)/2 − dz² is +0.02, with z along the axis of Vzz; Pt2's d orbitals hold 9.03 electrons, and dxy + dx²−y² − (dxz + dyz)/2 − dz² is +0.01, with z along the axis of Vzz; Pt3's d orbitals hold 9.00 electrons, and dxy + dx²−y² − (dxz + dyz)/2 − dz² is +0.03, with z along the axis of Vzz. These counts move charge from anions to cations, so they compare only between sites with like neighbours, and to about 0.03 electron. A positive imbalance makes Vzz more positive, but uneven p orbitals, which aren't counted, often outweigh it.", "The gradient at Pd1, Pd2, Pt1, Pt2 and Pt3 is what is left of large parts that cancel. In our repeats of gradients over 0.3 × 10²¹ V/m² that passed our other checks, our DFT code's and VASP's sizes differed by over a quarter at 3 of 36 sites of Pd.", "At Pd1, Pd2 and Al, a coarser mesh of k-points may change the gradient by up to a quarter, or by 0.04 × 10²¹ V/m² where it is small.", "We haven't compared a gradient at Pt1, Pt2 and Pt3 with measurement, so the known error doesn't cover it.", "Where the asymmetry is near 1, Vzz's sign and axis say little."]}, "run_times": {"this_property": ["Our DFT code, r²SCAN single point with electric field gradients (8 atoms, 3,468 k-points): 2.3 min on 4 vCPUs (Intel Xeon).", "Our DFT code, r²SCAN single point with electric field gradients on a coarser k-mesh as a check (8 atoms, 1,568 k-points): 67 s on 4 vCPUs (Intel Xeon).", "Our DFT code, r²SCAN single point (8 atoms, 800 k-points): 34 s on 4 vCPUs (AMD EPYC).", "Together these used 16 vCPU-minutes."]}}